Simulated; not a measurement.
{"formula": "C16H10AgClN4O6", "space_group": "P-1", "property": "band gap", "method": {"name": "HSE06, without phonons or spin–orbit coupling, but for the values that name the coupling", "program": "dft", "known_error": "In our tests on 80 compounds of Cu or Ag, HSE06 missed the measured gap by 0.35 eV on average, and was usually too narrow."}, "notes": ["HSE06's band edges were sought on its k-mesh, at points where the ground state's bands lie at or near their edges, and where its own levels pointed to a narrower gap. So a place that symmetry doesn't fix is usually taken from those bands, and is only rough.", "Coordinates of k are in the reciprocal axes of the conventional cell."], "structure": {"cell": {"a": 9.059, "b": 9.568, "c": 10.36, "alpha": 69.84, "beta": 78.67, "gamma": 84.4}, "sites": [["Ag", "2i", 0.1238, 0.3605, 0.0768], ["C", "2i", 0.0427, 0.7663, 0.2691], ["C", "2i", 0.046, 0.6854, 0.5165], ["C", "2i", 0.0631, 0.205, 0.468], ["C", "2i", 0.0653, 0.1228, 0.7147], ["C", "2i", 0.0987, 0.6715, 0.3846], ["C", "2i", 0.1056, 0.5857, 0.6364], ["C", "2i", 0.1182, 0.1086, 0.5833], ["C", "2i", 0.1212, 0.0212, 0.8326], ["C", "2i", 0.2553, 0.4183, 0.7423], ["C", "2i", 0.2858, 0.0263, 0.189], ["C", "2i", 0.3775, 0.3089, 0.7569], ["C", "2i", 0.3954, 0.908, 0.2116], ["C", "2i", 0.4315, 0.2507, 0.6494], ["C", "2i", 0.4439, 0.8441, 0.1066], ["C", "2i", 0.4419, 0.2635, 0.8774], ["C", "2i", 0.4555, 0.8587, 0.3349], ["O", "2i", 0.2247, 0.495, 0.614], ["O", "2i", 0.2651, 0.5532, 0.0968], ["O", "2i", 0.3334, 0.7548, 0.6728], ["O", "2i", 0.4187, 0.1587, 0.3782], ["O", "2i", 0.4601, 0.4174, 0.2902], ["O", "2i", 0.4652, 0.7288, 0.8567], ["N", "2i", 0.0643, 0.5654, 0.7693], ["N", "2i", 0.1607, 0.4568, 0.8378], ["N", "2i", 0.1673, 0.9373, 0.9274], ["N", "2i", 0.1986, 0.1244, 0.1659], ["H", "2i", 0.0848, 0.757, 0.1669], ["H", "2i", 0.1042, 0.1944, 0.3663], ["H", "2i", 0.1842, 0.5875, 0.3719], ["H", "2i", 0.2021, 0.0226, 0.5732], ["H", "2i", 0.3202, 0.617, 0.0092], ["H", "2i", 0.3405, 0.5102, 0.1561], ["H", "2i", 0.3838, 0.2888, 0.5548], ["H", "2i", 0.3907, 0.8781, 0.0153], ["H", "2i", 0.4053, 0.3148, 0.957], ["H", "2i", 0.4164, 0.9071, 0.4159], ["Cl", "2i", 0.4792, 0.7283, 0.7146]], "relaxed_in": "r²SCAN+rVV10", "starting_structure": "a measured one from the Crystallography Open Database"}, "values": {"band_gap_eV": 3.5, "gap_type": "indirect, but nearly direct", "valence_top_at": "Γ", "conduction_bottom_at": "near k = (0.5, 0.25, 0.42)", "least_direct_gap_eV": 3.51, "least_direct_gap_at": "zone-boundary point k = (0.5, 0.5, 0.5)", "band_gap_with_spin_orbit_eV": 3.46}, "ground_state": {"method": "r²SCAN+rVV10", "program": "dft", "energy_above_hull_meV_per_atom": 505, "band_gap_eV": 2.52, "magnetic_order": "none"}, "notes_on_the_results": {"notes": ["The gap with spin–orbit coupling is HSE06's, less the 0.04 eV that the coupling takes from the gap in r²SCAN on this structure.", "The remaining notes are on the crystal's structure and ground state.", "Its volume ends 7% smaller than in the measured structure from which it began. The calculation leaves out thermal and zero-point expansion."]}, "run_times": {"this_property": ["HSE06 single point with band energies (76 atoms, 12 k-points, bands at 9 k-points): 73 s on 32 vCPUs (AMD EPYC).", "r²SCAN single point, 2 runs (76 atoms): 13 s (18 k-points) and 28 s (48 k-points) on 16 vCPUs (AMD EPYC).", "r²SCAN single point with band energies, 2 runs (76 atoms, 18 k-points): 47 s (bands at 70 k-points) and 52 s (bands at 95 k-points) on 16 vCPUs (AMD EPYC).", "r²SCAN+SOC single point with band energies (76 atoms, 18 k-points, with a search for the band edges over many further k-points): 46 s on 16 vCPUs (AMD EPYC).", "Together these used 89 vCPU-minutes.", "Of these, the runs added for a study of the band edges with spin–orbit coupling (methods run: r²SCAN, r²SCAN+SOC) used 50 vCPU-minutes.", "A calculation may also rest on runs that weren't added for it."]}}